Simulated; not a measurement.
{"formula": "BaSr6Ca2", "space_group": "C2/m", "property": "orbital make-up of the electronic states", "method": {"name": "r²SCAN, with Löwdin's projections of the states", "program": "our DFT code", "known_error": "In our tests on 61 crystals, our DFT code and VASP agreed within 0.05 eV on a centre and 1 point on a share nine times in ten, but another choice of orbitals often changes a share by 10 to 60% of itself, and typically moves a centre by 0.1 eV, or by 0.3 for an early metal's d and 0.7 for a metal's p."}, "notes": ["Our DFT code projects the states on free atoms' orbitals, made orthogonal by Löwdin's method, and our own script averages over energy, so counts and shares are approximate."], "caution": "Some of these results are doubtful; see the notes after them.", "values": {"filled_shells": null, "shares_at_the_fermi_level_percent": null}, "structure": {"cell": {"a": 7.347, "b": 12.728, "c": 10.516, "beta": 90.19}, "sites": [["Ba", "2a", 0, 0, 0], ["Sr", "4g", 0, 0.3356, 0], ["Sr", "8j", 0.1691, 0.1659, 0.662], ["Ca", "4i", 0.3374, 0, 0.338]], "relaxed_in": "r²SCAN", "starting_structure": "a calculated one from the Alexandria database"}, "ground_state": {"method": "r²SCAN", "program": "our DFT code", "energy_above_hull_meV_per_atom": 27, "magnetic_order": "ferromagnetic", "kind_of_order_is_decided_in_this_method": false}, "notes_on_the_results": {"notes": ["A run for this analysis departs from the ground state's: a moment differs by 0.50 μB. So one of the two isn't converged, or they are in different states. For that reason its figures, which follow, don't count as the crystal's values. Filled states per atom, of the shells that this analysis covers, with their centre, and in brackets their mean energies around the 10% and the 90% mark: Ba 5p, 6.0 electrons at −14.62 eV (−14.66 to −14.59). Energies are from the Fermi level, and states are counted down to −17 eV. A shell may have gaps between its marks, and a little weight in a distant band can pull either one far out.", "A run for this analysis departs from the ground state's: a moment differs by 0.50 μB. So one of the two isn't converged, or they are in different states. For that reason its figures, which follow, don't count as the crystal's values. States at the Fermi level, per eV and per atom of each element: Ba 5d 1.005, Sr 4d 0.651 and Ca 3d 0.368. So the states there are 13% Ba 5d, 51% Sr 4d, 10% Ca 3d and 26% in other orbitals. The d shells of Ba, Sr and Ca are wide enough to take in part of their neighbours' states, so their shares can be too high. All the states, of both spins, per eV and atom: 0.849 at the Fermi level. Below it they average 1.105 over 0.3 eV and 0.870 over 1.5 eV, and above it 1.212 and 1.819. Within 1.5 eV of the Fermi level, and averaged over about 0.1 eV, that density is highest (2.32) at +1.00 eV. It is lowest (0.58) at the lower end of that range.", "The remaining notes are on the crystal's structure and ground state.", "The magnetic order is undecided, since no order with opposed spins was tried. DFT often gives a metal weak moments that the real one lacks, so this one's may not be real."]}, "run_times": {"this_property": ["Our DFT code, r²SCAN single point with density of states, 6 runs (9 atoms, 847-point k-mesh for the density of states, spin-polarised): from 6.0 min to 13 min (both of those: 405 k-points) on 16 vCPUs (AMD EPYC), summing to 57 min.", "Of these, the runs added for the analysis of the shells (methods run: r²SCAN) used 7.1 vCPU-hours.", "Of these, the runs added for the analysis of the Fermi level (methods run: r²SCAN) used 8.0 vCPU-hours.", "A calculation may also rest on runs that weren't added for it."]}}